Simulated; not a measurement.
{"formula": "Bi1.75Cr0.25S3", "space_group": "P1", "property": "random alloy", "of": {"alloy": "(Bi1-xCrx)2S3", "x": 0.125}, "method": {"name": "r²SCAN+rVV10 on a special quasirandom cell of 60 atoms, at 0 K and without the entropy of mixing; the gap is HSE06's without spin–orbit coupling, from that cell's highest filled level to its lowest empty one", "program": "The DFT code, and icet 4.0 for the arrangement", "known_error": "In our tests on 44 magnetic insulators of 3d metals, HSE06 missed the measured gap, mostly an edge of absorption, by 0.7 eV on average, and was usually too wide."}, "notes": ["The gap is that of one small arrangement, whose outermost levels may lie on a few atoms, so it can differ in a larger cell.", "Without a U, r²SCAN's gap in a compound with moments on an open d shell can be several times too narrow, or missing.", "HSE06 can hold up the moments of an open d shell, and open a false gap in a compound that is really a metal, or make a real gap far too wide.", "r²SCAN+rVV10 can choose the wrong magnetic order for an end member, or give one to a crystal that really has none.", "Spin–orbit coupling is left out, which may narrow the gap.", "The cell holds only 3 Cr atoms, so it is a rough stand-in for a random alloy.", "Cr could take 8 kinds of site, and which it prefers wasn't sought."], "caution": "Some of these results are doubtful; see the notes after them.", "values": {"band_gap_eV": 1.71, "mixing_energy_meV_per_atom": 24.4, "interaction_parameter_eV_per_shared_site": 0.557, "formation_energy_eV_per_atom": -0.484, "net_spin_moment_μB_per_atom": 0.15, "mean_sizes_of_spin_moments_in_atomic_spheres_μB": {"Cr": 2.75}, "density_g_per_cm3": 6.2, "volume_Å3_per_atom": 25.44, "volume_above_vegards_law_percent": 4.5}, "structure": {"cell": {"a": 3.942, "b": 10.197, "c": 12.66, "alpha": 90, "beta": 90, "gamma": 90}, "sites": [[{"Bi": 0.875, "Cr": 0.125}, "1a", 0, 0, 0], [{"Bi": 0.875, "Cr": 0.125}, "1a", 0, 0.1607, 0.5], [{"Bi": 0.875, "Cr": 0.125}, "1a", 0, 0.3522, 0.185], [{"Bi": 0.875, "Cr": 0.125}, "1a", 0, 0.8085, 0.685], [{"Bi": 0.875, "Cr": 0.125}, "1a", 0.5, 0.3085, 0.8879], [{"Bi": 0.875, "Cr": 0.125}, "1a", 0.5, 0.5, 0.5729], [{"Bi": 0.875, "Cr": 0.125}, "1a", 0.5, 0.6607, 0.0729], [{"Bi": 0.875, "Cr": 0.125}, "1a", 0.5, 0.8522, 0.3879], ["S", "1a", 0, 0.0118, 0.3271], ["S", "1a", 0, 0.3617, 0.6579], ["S", "1a", 0, 0.4773, 0.9999], ["S", "1a", 0, 0.6834, 0.4999], ["S", "1a", 0, 0.799, 0.1579], ["S", "1a", 0.125, 0.1489, 0.8271], ["S", "1a", 0.25, 0.6489, 0.7458], ["S", "1a", 0.5, 0.1834, 0.073], ["S", "1a", 0.5, 0.299, 0.415], ["S", "1a", 0.5, 0.5118, 0.2458], ["S", "1a", 0.5, 0.8617, 0.915], ["S", "1a", 0.5, 0.9773, 0.573]], "relaxed_in": "r²SCAN+rVV10", "starting_structure": "one between the relaxed Bi2S3 and Cr2S3, both begun in the structure of Bi2S3, which is a measured one from the Crystallography Open Database"}, "ground_state": {"method": "r²SCAN+rVV10", "program": "dft", "energy_above_hull_meV_per_atom": 46}, "notes_on_the_results": {"notes": ["The cell didn't keep the structure that is given, since its atoms moved up to 1.4 Å from their sites, so its values are those of a distorted form.", "Cr2S3 relaxes far from this structure, into space group Pmc2_1, and the mixing energy and Vegard's law are taken from that form.", "Among measured and predicted phases the hull is of Bi2S3 (Pnma) and BiCrS3 (Pnma), and lies 22 meV per atom below those end members.", "The cell's spins were started in the ferromagnetic order that was found for Cr2S3. No other start was tried, so a lower state may exist, and a real alloy's spins may be disordered. The mixing energy is taken from each end member's own lowest state, which for Bi2S3 has no moments.", "The structure is the supercell's average, in Bi2S3's symmetry, and the atoms lie up to 1.37 Å from its sites. A learned potential took the relaxation's first steps, and DFT finished it.", "The formation energy is relative to rhombohedral Bi, antiferromagnetic bcc Cr and orthorhombic S₈."]}, "run_times": {"this_property": ["r²SCAN+rVV10 single point, 2 runs (20 atoms): 8 s (12 k-points) and 31 s (20 k-points, spin-polarised) on 4 vCPUs.", "r²SCAN+rVV10 relaxation (20 atoms, 20 k-points, 7 steps): 17 s on 4 vCPUs (AMD EPYC 9R45).", "r²SCAN+rVV10 relaxation (20 atoms, 90 k-points, 2 steps): 17 s on 16 vCPUs (AMD EPYC).", "r²SCAN+rVV10 single point with band energies, 3 runs (20 atoms, 20 k-points): from 5 s (bands at 22 k-points) to 8 s (bands at 59 k-points) on 16 vCPUs (AMD EPYC), summing to 20 s.", "r²SCAN+rVV10 single point with band energies, 2 runs (20 atoms, 20 k-points, bands at 10 k-points): 9 to 11 s each on 4 vCPUs (AMD EPYC).", "r²SCAN+rVV10+SOC single point with band energies, 2 runs (20 atoms, 12 k-points): 13 s (bands at 16 k-points) and 18 s (with a search for the band edges over many further k-points) on 16 vCPUs (AMD EPYC).", "The learned potential PET-OMat, first guess at the structure, which DFT may not use (20 atoms): 22 s on 4 vCPUs (AMD EPYC).", "r²SCAN+rVV10 single point, 4 runs (20 atoms): from 9 s (36 k-points, light settings) to 22 s (20 k-points, spin-polarised) on 4 vCPUs (AMD EPYC), summing to 67 s.", "r²SCAN+rVV10 single point, 79 runs (spin-polarised): from 7 s (20 atoms, 36 k-points, light settings) to 5.5 min (60 atoms, 72 k-points) on 16 vCPUs (AMD EPYC), summing to 21 min.", "r²SCAN+rVV10 relaxation, 21 runs (spin-polarised): from 10 s (20 atoms, 36 k-points, 2 steps) to 5.2 min (60 atoms, 24 k-points, 7 steps) on 16 vCPUs (AMD EPYC), summing to 21 min.", "r²SCAN+rVV10 single point with band energies, 7 runs (spin-polarised): from 51 s (20 atoms, 224 k-points, bands at 9 k-points) to 9.8 min (60 atoms, 72 k-points, bands at 58 k-points) on 16 vCPUs (AMD EPYC), summing to 29 min.", "The learned potential PET-OMat, relaxations of the shaken end members, with the choice of their supercell (60 atoms): 50 s on 4 vCPUs (AMD EPYC).", "icet and the learned potential PET-OMat, search for a special quasirandom structure, and its relaxation to start DFT from (60 atoms): 90 s on 4 vCPUs (AMD EPYC).", "HSE06 single point with band energies (60 atoms, 4 k-points, bands at 2 k-points, spin-polarised): 3.9 min on 32 vCPUs (AMD EPYC).", "Together these used 21 vCPU-hours.", "Of these, the runs added for a random alloy's supercell (methods run: r²SCAN+rVV10, a learned potential, HSE06) used 21 vCPU-hours.", "A calculation may also rest on runs that weren't added for it.", "Its runs, timed or not, include those on its pure end members."]}}